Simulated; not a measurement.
{"formula": "AuPO4", "space_group": "I-4", "property": "effective masses", "method": {"name": "r²SCAN without spin–orbit coupling or phonons, as the bare bands' conductivity masses, averaged over each edge's carriers at 300 K", "program": "The DFT code and BoltzTraP2 26.3.1"}, "notes": ["A carrier's mass is the harmonic mean over directions.", "The distance to the next band is the least at one k-point, among the states within 0.1 eV of the edge.", "Spin–orbit coupling on its heavy atoms can change the masses markedly.", "Coordinates of k are in the reciprocal axes of the conventional cell.", "The remaining notes are on the crystal's structure and ground state.", "In our tests on compounds of Rh, Ir, Pd, Pt or Au with oxygen or a halogen, the gap in r²SCAN was typically 30 to 50% narrower than HSE06's, which may itself be too wide."], "caution": "Some of these results are doubtful; see the notes after them.", "structure": {"cell": {"a": 5.915, "c": 4.277}, "sites": [["Au", "2a", 0, 0, 0], ["P", "2c", 0, 0.5, 0.25], ["O", "8g", 0.1073, 0.318, 0.0371]], "relaxed_in": "r²SCAN", "starting_structure": "a calculated one from the Open Quantum Materials Database"}, "values": {"electron_mass_mₑ": 3.8, "electron_masses_by_direction_mₑ": {"in the ab plane": 3.4, "along c": 5.2}, "electron_density_of_states_mass_mₑ": 3.8, "effective_density_of_conduction_states_at_300_K_per_cm3": 1.8e+20, "conduction_bottom_at": "Γ", "distance_to_the_next_conduction_band_eV": 3.01, "hole_mass_mₑ": 4.4, "hole_masses_by_direction_mₑ": {"in the ab plane": 4.0, "along c": 5.4}, "hole_density_of_states_mass_mₑ": 13, "effective_density_of_valence_states_at_300_K_per_cm3": 1.1e+21, "valence_top_at": "zone-boundary point k = (0.5, 0, 0.5)", "distance_to_the_next_valence_band_eV": 0.0}, "ground_state": {"method": "r²SCAN", "program": "dft", "energy_above_hull_meV_per_atom": 62, "magnetic_order": "none"}, "notes_on_the_results": {"notes": ["The gap of these bands, 2.01 eV, is well under HSE06's with spin–orbit coupling, 3.36, so their edges may be other states than the real ones, or have other shapes.", "The remaining notes are on the crystal's structure and ground state.", "The crystal's relaxation began in space group P1 with 6 atoms in the primitive cell, and ended within 0.03 Å of the higher symmetry of space group I-4.", "The crystal lies 62 meV per atom above another structure of this formula, one from the Materials Project in space group C2/c."], "on_the_method": {"known_error": "We have no test on bands as narrow as its electrons' and holes', whose masses depend strongly on the functional, and whose real carriers often hop as small polarons."}}, "run_times": {"this_property": ["r²SCAN single point with band energies, 5 runs (6 atoms, 144 k-points): from 12 s (bands at 204 k-points) to 27 s (bands at 320 k-points) on 4 vCPUs (AMD EPYC), summing to 86 s.", "BoltzTraP2, band interpolation and Boltzmann transport (6 atoms, 3 bands, 728 irreducible k-points): 15 s on 4 vCPUs (AMD EPYC).", "Together these used 6.7 vCPU-minutes."]}}